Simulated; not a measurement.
{"formula": "Ba2AgSb", "space_group": "Fm-3m", "property": "relaxed structure and formation energy", "method": {"name": "r²SCAN+rVV10", "program": "dft", "known_error": "On compounds with a large volume per atom in our tests, it missed measured formation enthalpies by 0.06 eV per atom and volumes by 1.7% on average. Its competing phases and elements may have used one too. Put on one zero, their energies agreed within 0.13 meV per atom in nine of ten, but about one magnetic run in fifty ended in another state."}, "notes": ["A learned potential took the relaxation's first steps, and DFT finished it. No distortion of lower symmetry was looked for, except any that an order of spins or orbitals brings, so the crystal may be unstable against one.", "The values with spin–orbit coupling rest on a further run, with no atom moved. All the others leave it out.", "The hull is built from a list of measured and predicted phases of these elements, in the same method. Most of those were relaxed by a learned potential and then loosely by DFT, which in a few left the potential's cell as it was.", "In our tests the cohesive energies of 22 transition metals missed by 0.4 eV per atom on average, and a compound carries its elements' errors in proportion.", "The formation energy is relative to bcc Ba, fcc Ag and rhombohedral Sb.", "Our list of phases has no other structure of this formula, so none was compared.", "The relaxed crystal is itself among the listed phases, one from the Materials Project."], "caution": "Some of these results are doubtful; see the notes after them.", "values": {"formation_energy_eV_per_atom": -0.861, "energy_above_hull_meV_per_atom": 48, "cohesive_energy_eV_per_atom": 3.47, "band_gap_eV": 0.43, "gap_is_direct": false, "least_direct_gap_eV": 0.8, "density_g_per_cm3": 5.95, "volume_Å3_per_atom": 35.21, "magnetic_order": "none", "formation_energy_with_spin_orbit_eV_per_atom": -0.861, "band_gap_with_spin_orbit_eV": 0.42, "least_direct_gap_with_spin_orbit_eV": 0.79, "dimensions_of_bonding": 3, "is_polar": false, "nearest_neighbours_Å": {"Ba–Ag": 3.58, "Ba–Sb": 3.58}, "neighbours": {"Ba": "4 Sb at 3.58 Å, 4 Ag at 3.58 Å and 6 Ba at 4.13 Å", "Ag": "8 Ba at 3.58 Å [cube]", "Sb": "8 Ba at 3.58 Å [cube]"}, "lowest_mixture_of_other_formulas": [{"formula": "Ba5Sb3", "space_group": "P6_3/mcm", "share_of_atoms": 0.667, "formation_energy_eV_per_atom": -1.262, "structure_is_from": "the Materials Project"}, {"formula": "BaAg2", "space_group": "Imma", "share_of_atoms": 0.167, "formation_energy_eV_per_atom": -0.259, "structure_is_from": "the Materials Project"}, {"formula": "BaAg5", "space_group": "P6/mmm", "share_of_atoms": 0.167, "formation_energy_eV_per_atom": -0.147, "structure_is_from": "the Materials Project"}], "energy_above_that_mixture_meV_per_atom": 48}, "structure": {"cell": {"a": 8.259}, "sites": [["Ba", "8c", 0.25, 0.25, 0.25], ["Ag", "4a", 0, 0, 0], ["Sb", "4b", 0.5, 0.5, 0.5]], "relaxed_in": "r²SCAN+rVV10", "before_relaxation": {"source": "a calculated one from the Alexandria database", "space_group": "Fm-3m", "cell": {"a": 8.382}, "sites": [["Ba", "8c", 0.25, 0.25, 0.25], ["Ag", "4a", 0, 0, 0], ["Sb", "4b", 0.5, 0.5, 0.5]]}}, "notes_on_the_results": {"notes": ["With a gap as narrow as this crystal's, r²SCAN+rVV10 can put the wrong valley lowest, as it does in Ge.", "No moments survive from a start with parallel spins.", "The band gap is indirect, from a point near k = (0.36, 0.36, 0.36) to a point near k = (0.42, 0, 0). The least direct gap lies at a point near k = (0.43, 0, 0). Here k is in the reciprocal axes of the conventional cell.", "In r²SCAN+rVV10, a gap as narrow as this crystal's is often half the real one, or less."]}, "run_times": {"relaxation_and_ground_state": ["The learned potential PET-MAD, first guess at the structure, which DFT may not use (4 atoms): 11 s on 4 vCPUs (AMD EPYC).", "r²SCAN+rVV10 single point, 3 runs (4 atoms): from 6 s (4×4×4 k-mesh, spin-polarised) to 8 s (8×8×8 k-mesh) on 4 vCPUs (AMD EPYC), summing to 20 s.", "r²SCAN+rVV10 relaxation, 2 runs (4 atoms): 7 s (7×7×7 k-mesh, 2 steps) and 11 s (5×5×5 k-mesh, 5 steps) on 4 vCPUs (AMD EPYC).", "r²SCAN+rVV10 single point with band energies, 4 runs (4 atoms, 6×6×6 k-mesh): from 6 s (bands at 21 k-points) to 8 s (bands at 49 k-points) on 4 vCPUs (AMD EPYC), summing to 28 s.", "r²SCAN+rVV10+SOC single point with band energies (4 atoms, 5×5×5 k-mesh, bands at 9 k-points): 12 s on 4 vCPUs (AMD EPYC).", "Together these used 5.9 vCPU-minutes."]}}